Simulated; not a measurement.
{"formula": "CaNiPtO4", "space_group": "Imma", "property": "refractive index and optical absorption", "method": {"name": "r²SCAN+U by independent particles, moved to HSE06's gap, without excitons, local fields, phonons or spin–orbit coupling", "program": "dft", "known_error": "We have no test on magnets, and in our tests on 54 other crystals with direct gaps over 1.2 eV, it missed the refractive index measured below the gap by 3% on average."}, "notes": ["In a magnet one shift for all transitions is crude, and those within an ion's own shell, which colour many such crystals, are missing. If p, d or f levels of Pt form a band edge, spin–orbit coupling mixes them, which can brighten a weak or forbidden transition, though not one that parity forbids.", "Spin–orbit coupling, which is left out, widens the band gap by an estimated 0.07 eV, and may move the onsets by as much.", "The onsets share the error of HSE06's gap. In our tests on 44 magnetic insulators of 3d metals, HSE06 missed the measured gap, mostly an edge of absorption, by 0.7 eV on average, and was usually too wide.", "The remaining notes are on the crystal's structure and ground state.", "In our tests on oxides of divalent Mn or Ni, the gap in r²SCAN with a U was mostly too narrow, by up to 1.8 eV.", "r²SCAN+U can choose the wrong magnetic order, or give one to a crystal that really has none."], "structure": {"cell": {"a": 6.098, "b": 6.235, "c": 9.171}, "sites": [["Ca", "4e", 0, 0.25, 0.6374], ["Ni", "4c", 0.25, 0.25, 0.25], ["Pt", "4a", 0, 0, 0], ["O", "8h", 0, 0.0282, 0.2206], ["O", "8i", 0.2129, 0.25, 0.0159]], "relaxed_in": "r²SCAN+U (U = 2.4 eV on Ni)", "starting_structure": "a calculated one from the Alexandria database"}, "values": {"refractive_index_at_long_wavelengths": 2.17, "electronic_permittivity": 4.7, "refractive_index_at_589_nm": 2.24, "refractive_index_at_589_nm_by_polarisation": {"along a": 2.13, "along b": 2.33, "along c": 2.27}, "birefringence_at_long_wavelengths": 0.177, "birefringence_at_589_nm": 0.2, "abbe_number": null, "onset_of_direct_absorption_at_1_per_μm_eV": 3.21, "onset_above_band_gap_eV": 0.59, "onset_of_direct_absorption_at_10_per_μm_eV": 4.29, "direct_absorption_at_589_nm_per_μm": 0, "efficiency_of_an_ideal_solar_cell_0.5_μm_thick_by_direct_absorption_percent": 2.2}, "ground_state": {"method": "r²SCAN+U", "program": "dft", "energy_above_hull_meV_per_atom": 66, "magnetic_order": "antiferromagnetic"}, "notes_on_the_results": {"notes": ["Every transition is moved up by 1.12 eV, which makes the least direct gap 2.69 eV, as in HSE06. The band gap in HSE06 is 2.62 eV, and without phonons nothing is absorbed between the two.", "The transition across r²SCAN+U's least direct gap is forbidden or nearly so: its Kane energy 2|p|²/m is under 0.01 eV. No transition at that point up to 3.0 eV higher has a mean Kane energy of 1 eV.", "Direct absorption that is under 1 per μm, but can still matter in a thick piece, begins at the least direct gap of 2.69 eV.", "The polarisations' onsets lie close together: their spread, from where one reaches 1 per μm to where all do, is 0.07 eV.", "Up to 10 eV, the mean ε₂, smoothed by 0.1 eV, has peaks of 6.5 at 6.1 eV and 6.1 at 7.2 eV.", "The mean index rises by 0.0610 from 656 to 486 nm, for an Abbe number of 20.4, which doesn't count, since the crystal absorbs at or near those wavelengths.", "Sunlight (AM1.5G) offers 4.8 mA/cm² above the band gap of 2.62 eV, of which a film 500 nm thick on a mirror, with no reflection at its front, absorbs 1.0 by direct transitions. With only the radiative loss of a perfect absorber with that gap, a film's efficiency would be 2.2%."]}, "run_times": {"this_property": ["HSE06 single point with band energies (28 atoms, 24 k-points, bands at 5 k-points, spin-polarised): 81 s on 16 vCPUs (AMD EPYC).", "r²SCAN+U single point with independent-particle optics (28 atoms, 108 k-points, 278 bands, k·p interpolation between the k-points, spin-polarised): 3.1 min on 16 vCPUs (AMD EPYC).", "r²SCAN+U single point with independent-particle optics (28 atoms, 108 k-points, 1 k-point for the optics, 99 empty bands, spin-polarised): 84 s on 16 vCPUs (AMD EPYC).", "Together these used 94 vCPU-minutes."]}}